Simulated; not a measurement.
{"formula": "C5H8N2", "space_group": "P2_1/c", "property": "Bader charges", "method": {"name": "r²SCAN+rVV10, with Bader's analysis of the density", "program": "our DFT code", "known_error": "In our tests on over 100 crystals, our DFT code's and VASP's mean charges of an element differed by 0.01 e in the median, and by about 0.3 e at most, in perchlorates, where our DFT code's match a calculation with all the electrons."}, "notes": ["Sites are numbered by element in the order of the structure's list, and are given only where an element's atoms differ by 0.05 e or more.", "A Bader charge is not an oxidation state: in a salt it's usually smaller, and in an alloy it also counts how the atoms share the space.", "Our own script averages the atoms' charges, and gives any maximum of the density on a bond between two like atoms of a non-metal or metalloid to those atoms.", "The remaining notes are on the crystal's structure and ground state.", "In a crystal of molecules, the gap in r²SCAN+rVV10 was typically 35 to 45% narrower than by G₀W₀ in our tests."], "values": {"mean_charges_e": {"C": 0.41, "H": 0.07, "N": -1.3}, "charges_of_unlike_sites_e": {"C1": 0.41, "C2": 0.3, "C3": 1.05, "C4": 0.3, "C5": 0.0, "H1": 0.08, "H2": 0.13, "H3": 0.06, "H4": 0.04, "H5": 0.09, "H6": 0.04, "H7": 0.04, "H8": 0.06, "N1": -1.27, "N2": -1.33}, "mean_basin_volumes_Å3": {"C": 9.8, "H": 6.2, "N": 13.5}}, "structure": {"cell": {"a": 8.054, "b": 7.15, "c": 11.16, "beta": 127.04}, "sites": [["C", "4e", 0.1232, 0.1676, 0.1893], ["C", "4e", 0.1637, 0.2224, 0.0915], ["C", "4e", 0.2479, 0.0535, 0.7554], ["C", "4e", 0.3081, 0.519, 0.0642], ["C", "4e", 0.3245, 0.6295, 0.3327], ["H", "4e", 0.0586, 0.0372, 0.1928], ["H", "4e", 0.1453, 0.158, -0.0034], ["H", "4e", 0.2032, 0.6384, 0.0107], ["H", "4e", 0.223, 0.7441, 0.2603], ["H", "4e", 0.3018, 0.0633, 0.4796], ["H", "4e", 0.3289, 0.6275, 0.4321], ["H", "4e", 0.4811, 0.6589, 0.3679], ["H", "4e", 0.4668, 0.5688, 0.1476], ["N", "4e", 0.1757, 0.1922, 0.7908], ["N", "4e", 0.2437, 0.0996, 0.6353]], "relaxed_in": "r²SCAN+rVV10", "starting_structure": "a measured one from the Crystallography Open Database"}, "ground_state": {"method": "r²SCAN+rVV10", "program": "our DFT code", "energy_above_hull_meV_per_atom": 145, "magnetic_order": "none"}, "notes_on_the_results": {"notes": ["The remaining notes are on the crystal's structure and ground state.", "Its volume ends 6% smaller than in the measured structure from which it began. The calculation leaves out thermal and zero-point expansion."]}, "run_times": {"this_property": ["Our DFT code, r²SCAN+rVV10 single point with Bader charges (60 atoms, 80 k-points): 32 s on 16 vCPUs (AMD EPYC)."]}}